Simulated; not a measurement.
{"material": "amorphous Y₀.₈Si₀.₂O₁.₁₆N₀.₂₉ on 4H-SiC", "family": "amorphous insulators on GaN and silicon carbide", "design": {"channel": "4H-SiC", "host": "Y", "guest": "Si", "share": 0.2, "nitrogen": 0.2}, "what": "one cell of amorphous Y₀.₈Si₀.₂O₁.₁₆N₀.₂₉", "formula": "Y34N12O49Si8", "method": "Quenched from the melt with the learned potential PET-MAD, which also gave the vibrations, and relaxed with its cell in r²SCAN (our DFT code). The gap with vibrations is from one snapshot, so its difference from the gap at rest is noisy. A gap is at Γ. It passes over one filled level for every 20 anions, and up to as many empty ones that are spread over fewer than ten atoms. The optical permittivity is from r²SCAN in VASP.", "check_against_measurements": {"summary": "Barriers for holes were compared with 18 photoemission values from three groups, mostly of simple oxides on GaN. A change of insulator within one group's values was 0.63 eV off, against 1.03 eV for predicting no change, but among the metal oxides alone it was hardly better than predicting no change. Barriers for electrons failed the same check (1.6 eV off, no better than no change), and oxynitrides, the interface's own dipole and the other properties are unchecked.", "properties": {"barrier for holes": {"bar": "missed, with an error in a change of 0.63 eV, where 0.5 was allowed and predicting no change gives 1.03", "least_change_taken_as_resolved": "0.65 eV"}}, "failed": {"barrier for electrons": "an error in a change of 1.63 eV, against a bar of 0.50 and 1.60 for predicting no change"}}, "known_limit": "Against 12 measured cases on GaN and SiC, ten of this method's conduction edges were within about 0.8 eV, as often high as low. MgO's was about 3 eV too low, and that of an oxide of Al and Ti 1.5 eV too high. So a change in the barrier for electrons between insulators was no better than predicting none.", "caveats": ["By our own rule, a cell is partly crystallised if its cations' strongest Bragg peak is over half a perfect crystal's. Glassy ones have 0.15 to 0.4 of it, and some lie between.", "The hybrid's gaps of these glasses can miss those of real films by about 2 eV either way. Silica's is 9.9 eV against a measured 8.9 (Afanas'ev and Stesmans, 2000), and MgO's barriers on GaN are 2.3 eV for holes and 0.1 for electrons, against a measured 1.2 and 2.8 (Supardan and colleagues, 2019)."], "quench_ps": 13.8, "partly_crystallised": false, "density_g_cm3": 4.606, "optical_permittivity_zz": 3.94, "gap_ev": {"r2scan": 3.083, "hse06": 3.892, "dielectric_dependent_pbe0": 4.647, "dielectric_dependent_pbe0_with_vibrations": 4.403}, "cations": {"Si": {"anions_around": 4.0, "median_bond_angstrom": 1.661}, "Y": {"anions_around": 6.147, "median_bond_angstrom": 2.313}}, "largest_force_left_ev_angstrom": 0.051, "structure_from_learned_potential": {"lattice_angstrom": [[11.495, 0.0, 0.0], [0.0, 11.495, 0.0], [0.0, 0.0, 11.495]], "sites_fractional": [["O", 0.1721, 0.8227, 0.1351], ["O", 0.1006, 0.5292, 0.6027], ["O", 0.956, 0.6317, 0.2495], ["Y", 0.2524, 0.9047, 0.7796], ["N", 0.5101, 0.2402, 0.2817], ["O", 0.258, 0.5391, 0.2152], ["Si", 0.3502, 0.5631, 0.3245], ["O", 0.5843, 0.1327, 0.0486], ["O", 0.0763, 0.7801, 0.4157], ["Y", 0.8876, 0.1166, 0.662], ["O", 0.8063, 0.0358, 0.1029], ["N", 0.1006, 0.9244, 0.9378], ["Y", 0.5674, 0.5899, 0.1007], ["Si", 0.1583, 0.7974, 0.9932], ["O", 0.8566, 0.2043, 0.8376], ["Y", 0.2559, 0.4347, 0.0074], ["O", 0.301, 0.4758, 0.4279], ["Si", 0.7283, 0.6235, 0.7993], ["O", 0.2767, 0.7657, 0.9227], ["Si", 0.9937, 0.355, 0.0491], ["Y", 0.9427, 0.911, 0.4619], ["Y", 0.4205, 0.1901, 0.7687], ["Y", 0.1388, 0.6954, 0.2646], ["N", 0.6636, 0.5381, 0.9013], ["O", 0.49, 0.1573, 0.5606], ["Y", 0.9888, 0.9607, 0.1223], ["O", 0.9582, 0.9978, 0.3067], ["N", 0.7659, 0.0231, 0.5203], ["Y", 0.815, 0.4065, 0.2743], ["O", 0.0837, 0.2794, 0.967], ["Y", 0.7338, 0.091, 0.9271], ["O", 0.8139, 0.7855, 0.3739], ["Y", 0.3022, 0.4756, 0.6408], ["O", 0.7836, 0.2277, 0.334], ["Y", 0.1048, 0.3057, 0.7761], ["N", 0.487, 0.4953, 0.7206], ["O", 0.9111, 0.4452, 0.9753], ["Y", 0.4309, 0.6812, 0.8233], ["Si", 0.5378, 0.4584, 0.8583], ["O", 0.579, 0.7093, 0.4835], ["Si", 0.4306, 0.0302, 0.5368], ["Y", 0.9463, 0.4051, 0.5567], ["Y", 0.1727, 0.3807, 0.2918], ["Y", 0.6334, 0.9146, 0.7384], ["O", 0.8035, 0.5551, 0.4073], ["Y", 0.9365, 0.8493, 0.8536], ["N", 0.742, 0.6461, 0.1851], ["O", 0.3358, 0.27, 0.9307], ["Y", 0.1363, 0.7063, 0.5744], ["Y", 0.6691, 0.2065, 0.495], ["Y", 0.7016, 0.8454, 0.111], ["Y", 0.2213, 0.1309, 0.0203], ["O", 0.2937, 0.2892, 0.1542], ["O", 0.0839, 0.4372, 0.1226], ["O", 0.8846, 0.8155, 0.0431], ["O", 0.3227, 0.025, 0.6339], ["O", 0.27, 0.2796, 0.67], ["N", 0.3838, 0.9815, 0.4058], ["O", 0.5798, 0.3194, 0.8686], ["O", 0.6105, 0.9439, 0.2588], ["O", 0.0748, 0.6782, 0.981], ["N", 0.5108, 0.7776, 0.0871], ["N", 0.3116, 0.6947, 0.6564], ["O", 0.4742, 0.5037, 0.2783], ["O", 0.0547, 0.7612, 0.73], ["O", 0.9599, 0.4246, 0.7516], ["Y", 0.1748, 0.139, 0.5514], ["O", 0.6199, 0.3988, 0.4217], ["O", 0.5709, 0.0791, 0.8103], ["Y", 0.4092, 0.7791, 0.5143], ["Y", 0.4854, 0.2912, 0.0571], ["O", 0.6362, 0.4, 0.1803], ["O", 0.3213, 0.0518, 0.8737], ["Y", 0.659, 0.8853, 0.4322], ["O", 0.1799, 0.2029, 0.3713], ["O", 0.0875, 0.1169, 0.1507], ["O", 0.8544, 0.6678, 0.8531], ["O", 0.9091, 0.2907, 0.142], ["O", 0.5262, 0.9284, 0.5753], ["O", 0.3576, 0.0257, 0.1291], ["O", 0.1987, 0.473, 0.8254], ["Y", 0.6353, 0.547, 0.5512], ["Y", 0.3442, 0.1399, 0.285], ["O", 0.8206, 0.973, 0.7805], ["N", 0.4446, 0.4911, 0.974], ["Y", 0.6727, 0.1195, 0.2151], ["N", 0.3358, 0.7068, 0.3465], ["Y", 0.4761, 0.9638, 0.9658], ["O", 0.449, 0.8643, 0.8026], ["Y", 0.4083, 0.8612, 0.2259], ["Y", 0.984, 0.1807, 0.2961], ["Y", 0.7872, 0.3732, 0.8114], ["Si", 0.8246, 0.6596, 0.3086], ["N", 0.0293, 0.2426, 0.6088], ["O", 0.6408, 0.7206, 0.7471], ["O", 0.0463, 0.9992, 0.5953], ["O", 0.7656, 0.5401, 0.6868], ["Si", 0.5527, 0.3783, 0.2978], ["O", 0.6606, 0.9109, 0.9401], ["O", 0.9908, 0.373, 0.3634], ["Y", 0.8941, 0.626, 0.0557], ["Y", 0.0431, 0.5819, 0.8039], ["O", 0.7789, 0.2968, 0.6152]]}, "structure_after_r2scan": {"lattice_angstrom": [[11.382, 0.0, 0.19], [0.0, 11.75, -0.431], [0.19, -0.431, 11.34]], "sites_fractional": [["O", 0.1755, 0.8072, 0.1362], ["O", 0.1102, 0.5098, 0.6151], ["O", 0.9078, 0.604, 0.2215], ["Y", 0.2441, 0.892, 0.7743], ["N", 0.5153, 0.2434, 0.2904], ["O", 0.2656, 0.5409, 0.2118], ["Si", 0.3522, 0.5684, 0.3251], ["O", 0.5824, 0.1393, 0.046], ["O", 0.0835, 0.7352, 0.3885], ["Y", 0.8923, 0.1068, 0.6604], ["O", 0.81, 0.0412, 0.0898], ["N", 0.0928, 0.9014, 0.9384], ["Y", 0.5166, 0.6351, 0.1408], ["Si", 0.1509, 0.7836, 0.9924], ["O", 0.8653, 0.1998, 0.8457], ["Y", 0.2651, 0.4353, 0.0119], ["O", 0.2797, 0.5069, 0.4315], ["Si", 0.7432, 0.6134, 0.7825], ["O", 0.2613, 0.7439, 0.9043], ["Si", 0.9952, 0.3629, 0.0646], ["Y", 0.9703, 0.8894, 0.4488], ["Y", 0.4135, 0.1744, 0.7679], ["Y", 0.0958, 0.6489, 0.2097], ["N", 0.683, 0.5468, 0.8975], ["O", 0.482, 0.1595, 0.557], ["Y", 0.9814, 0.9596, 0.1152], ["O", 0.9803, 0.9923, 0.3095], ["N", 0.7704, 0.029, 0.5206], ["Y", 0.8278, 0.4116, 0.289], ["O", 0.0932, 0.2932, 0.9767], ["Y", 0.7328, 0.0877, 0.9186], ["O", 0.8244, 0.7885, 0.3643], ["Y", 0.3167, 0.4621, 0.653], ["O", 0.7939, 0.2336, 0.35], ["Y", 0.1059, 0.3059, 0.7816], ["N", 0.4908, 0.4977, 0.7397], ["O", 0.8969, 0.4358, 0.0024], ["Y", 0.4327, 0.6826, 0.8197], ["Si", 0.5492, 0.4696, 0.8742], ["O", 0.5967, 0.7345, 0.4991], ["Si", 0.4234, 0.0336, 0.53], ["Y", 0.9452, 0.3934, 0.5772], ["Y", 0.1763, 0.3843, 0.3033], ["Y", 0.6307, 0.9066, 0.7247], ["O", 0.7635, 0.5733, 0.3912], ["Y", 0.9313, 0.8401, 0.8405], ["N", 0.7002, 0.6838, 0.1816], ["O", 0.3492, 0.2724, 0.9355], ["Y", 0.1547, 0.6663, 0.5473], ["Y", 0.6729, 0.2049, 0.5074], ["Y", 0.6865, 0.8646, 0.1029], ["Y", 0.2231, 0.1458, 0.0291], ["O", 0.2955, 0.293, 0.1619], ["O", 0.0849, 0.4513, 0.139], ["O", 0.8684, 0.8101, 0.0331], ["O", 0.3211, 0.0251, 0.6383], ["O", 0.2734, 0.274, 0.6726], ["N", 0.3606, 0.9914, 0.4011], ["O", 0.5957, 0.3346, 0.8842], ["O", 0.6323, 0.9777, 0.2616], ["O", 0.068, 0.6645, 0.9993], ["N", 0.4827, 0.8083, 0.0829], ["N", 0.3265, 0.6812, 0.6414], ["O", 0.4712, 0.4872, 0.292], ["O", 0.0698, 0.7537, 0.7087], ["O", 0.9669, 0.4289, 0.7733], ["Y", 0.18, 0.132, 0.5478], ["O", 0.6167, 0.401, 0.4442], ["O", 0.5718, 0.0765, 0.7991], ["Y", 0.4196, 0.7835, 0.5083], ["Y", 0.4979, 0.3049, 0.0643], ["O", 0.6554, 0.3881, 0.1996], ["O", 0.3075, 0.0485, 0.8751], ["Y", 0.6712, 0.8996, 0.42], ["O", 0.1814, 0.2126, 0.3745], ["O", 0.0788, 0.1151, 0.1459], ["O", 0.8703, 0.6603, 0.8326], ["O", 0.9259, 0.2907, 0.1604], ["O", 0.524, 0.941, 0.5591], ["O", 0.3445, 0.035, 0.1281], ["O", 0.2129, 0.4712, 0.8309], ["Y", 0.6362, 0.5689, 0.552], ["Y", 0.3521, 0.1483, 0.2887], ["O", 0.8217, 0.9646, 0.7719], ["N", 0.4545, 0.5016, 0.9952], ["Y", 0.6834, 0.142, 0.2113], ["N", 0.3877, 0.7053, 0.3249], ["Y", 0.4672, 0.971, 0.9667], ["O", 0.444, 0.8616, 0.7927], ["Y", 0.3492, 0.8683, 0.2208], ["Y", 0.9885, 0.1779, 0.3093], ["Y", 0.7914, 0.3637, 0.8255], ["Si", 0.7912, 0.6674, 0.2942], ["N", 0.032, 0.2357, 0.6122], ["O", 0.6586, 0.7094, 0.7331], ["O", 0.0536, 0.9929, 0.5888], ["O", 0.7783, 0.5246, 0.6669], ["Si", 0.561, 0.3768, 0.314], ["O", 0.6512, 0.9134, 0.9272], ["O", 0.9952, 0.3842, 0.382], ["Y", 0.8375, 0.6208, 0.0319], ["Y", 0.065, 0.5866, 0.8015], ["O", 0.7845, 0.2829, 0.6349]]}, "run_times": ["r²SCAN and HSE06 on the channel's crystal in our DFT code (8 atoms): 8 s on 16 vCPUs (Intel Xeon).", "melt, quench and vibrations of the glass with PET-MAD, 6 runs (103 atoms): 1,807 to 1,967 s each on 4 vCPUs (AMD EPYC).", "r²SCAN relaxation of the glass in our DFT code, 6 runs (103 atoms): 127 to 944 s each on 16 vCPUs (AMD EPYC).", "levels of the glass in our DFT code, once with HSE06 and twice with dielectric-dependent PBE0, 6 runs (103 atoms): 191 to 535 s each on 16 vCPUs (AMD EPYC, Intel Xeon).", "melt and quench of the insulator on the channel with PET-MAD, 10 runs (277 atoms): 583 to 3,719 s each on 16 vCPUs (AMD EPYC, Intel Xeon).", "r²SCAN relaxation of the stack in our DFT code, 10 runs (373 atoms): 190 to 739 s each on 16 vCPUs (AMD EPYC, Intel Xeon)."]}